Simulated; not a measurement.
{"formula": "NaCrTiS4", "space_group": "Cm", "property": "magnetic ordering temperature, exchange couplings and magnons", "method": {"name": "r²SCAN fit to collinear orders' energies, with a classical Monte Carlo", "program": "The DFT code and UppASD 6.0.2", "known_error": "On insulators in our tests, it came within a quarter of the measured ordering temperature for 8 of 17, and was mostly too high."}, "notes": ["The couplings are from the energies of collinear orders, with the relaxed crystal held. 16 runs were made, in cells of up to 28 atoms. The k-meshes have 36 to 81 points.", "The magnons are from linear spin-wave theory without anisotropy.", "The Curie–Weiss temperature is much rougher than an ordering temperature, and can have the wrong sign where couplings compete.", "A coupling's neighbours are the number of such pairs that an atom of its first site has, on average.", "With the same couplings, quantum spins S would have mean-field and Curie–Weiss temperatures (S + 1)/S times as large as these classical ones.", "For Cr, Mn, Fe and Ni, r²SCAN's couplings are about 1.2 to 2.2 times too strong (judging by Alaei et al., arXiv:2504.15764). Classical spins order too low, which partly hides that in the temperature.", "The remaining notes are on the crystal's structure and ground state.", "r²SCAN can choose the wrong magnetic order, or give one to a crystal that really has none."], "caution": "The crystal's structure or ground state is in some doubt; see the notes after the results.", "structure": {"cell": {"a": 13.857, "b": 3.499, "c": 5.927, "beta": 97}, "sites": [["Na", "2a", 0, 0, 0], ["Cr", "2a", 0.2509, 0, 0.1139], ["Ti", "2a", 0.7503, 0, 0.5927], ["S", "2a", 0.1482, 0, 0.4147], ["S", "2a", 0.3489, 0, 0.8051], ["S", "2a", 0.6542, 0, 0.9195], ["S", "2a", 0.8519, 0, 0.3023]], "relaxed_in": "r²SCAN", "starting_structure": "a calculated one, made by putting other elements into a structure from the Materials Project or the Crystallography Open Database and relaxing it with the learned potential PET-OMat"}, "values": {"neel_temperature_K": 45, "mean_field_temperature_K": 79, "curie_weiss_temperature_K": -7.7, "model_keeps_the_order": true, "magnon_bandwidth_meV": 24, "fastest_magnon_speed_km_per_s": 6.6, "slowest_magnon_speed_km_per_s": 1.3, "mean_spins_with_what_they_induce_μB": {"Cr": 3.0}, "chief_couplings": [{"pair": "Cr–Cr", "distance_Å": 3.5, "neighbours": 2, "spins": "parallel", "J_meV": 6.1}, {"pair": "Cr–Cr", "distance_Å": 5.93, "neighbours": 2, "spins": "opposed", "J_meV": 0.59}, {"pair": "Cr–Cr", "distance_Å": 6.88, "neighbours": 4, "spins": "opposed", "J_meV": -3.01}, {"pair": "Cr–Cr", "distance_Å": 7.0, "neighbours": 2, "spins": "parallel", "J_meV": -1.49}, {"pair": "Cr–Cr", "distance_Å": 7.15, "neighbours": 4, "spins": "opposed", "J_meV": -0.08}]}, "ground_state": {"method": "r²SCAN", "program": "dft", "energy_above_hull_meV_per_atom": 0, "magnetic_order": "antiferromagnetic"}, "notes_on_the_results": {"notes": ["They are fitted to E = −Σ J e·e over pairs of unit vectors, so a positive J favours parallel spins. There are 5 couplings, out to 7.1 Å, which take in those of longer bonds. The fit misses the energies by 0.03 meV per spin, where those energies span 24 meV per spin.", "All of one atom's couplings add up to: Cr +20.4 meV. In such a sum each counts as positive where it favours this order. In the model, parallel spins lie 11 meV per spin above this order, with the structure held.", "In the model this order is stable against every small turn, so no spiral, canting or other order lies lower.", "The remaining notes are on the crystal's structure and ground state.", "Without a U, the gap in r²SCAN of a compound with moments on an open d shell can be several times too narrow."]}, "run_times": {"this_property": ["r²SCAN single point, 16 runs (spin-polarised): from 6 s (14 atoms, 81 k-points) to 36 s (28 atoms, 48 k-points) on 16 vCPUs, summing to 4.7 min.", "UppASD, classical Heisenberg Monte Carlo temperature scan with the model's ground state and spin waves (2 spins and 14 couplings per cell, supercells of some thousands of spins): 24 s on 16 vCPUs (AMD EPYC).", "Together these used 81 vCPU-minutes."]}}